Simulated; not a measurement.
{"property": "energy of a planar fault in a random alloy", "host": "Ge", "host_structure": "diamond-cubic", "alloy": "none", "fault": "intrinsic stacking fault on (1 1 1)", "series": ["The intrinsic stacking fault on (1 1 1) in diamond-cubic Ge(1−x)Sn(x)", "The intrinsic stacking fault on (1 1 1) in diamond-cubic Ge with a guest on a twelfth of the sites of Ge"], "definition": "The energy is the excess over the same cell before it slips, for each unit of area. This is a pure end of the alloys' series, in their cell and settings, which are less converged than those of a pure crystal's own record.", "method": "r²SCAN, with plane waves and PAW, in a leaning periodic cell of 144 atoms with no vacuum, and one fault in its 20 Å. Its volume and atoms were relaxed. After each slip the atoms and the cell's height relaxed again. The plane waves faded out smoothly about a cutoff of 360 eV, with Gaussian smearing of 0.02 eV, and energies are taken to zero width. It was relaxed on 2×2×1 k-points, and its energy is on 3×3×1. The DFT code's search for lower electronic states ran on each final structure, and included magnetic ones. HSE06 and PBEsol repeated it as single points on r²SCAN's structures, at 300 and 300 eV. The structures were scaled by 1.000 for PBEsol, which brings the pure host to that functional's own volume. HSE06 took the coarser mesh, and its energies add r²SCAN's change from that to the finer one. There is no spin–orbit coupling, and no vibration or temperature.", "known_errors": "The changes from the pure host missed their check against six measured alloys, of Cu, Ag, Ni and Ge. All fell, as measured, but five fell too far, and the median error was 91% (19 mJ/m²). In Cu that can take the energy below zero, where the measured ones stay positive. The one semiconductor was GeSi, whose measured change is within its own error. Real alloys needn't be random. Denser k-meshes moved three metallic alloys' energies by about 2 mJ/m² or less, which is up to a third of a small one. Six pure metals in this short cell were within 3 mJ/m² of their own records, which is 16% for Ag. Dilute cells from different seeds can be alike, and then understate the error.", "fault_energy_mJ_per_m2": {"r2SCAN": 78.0, "HSE06": 68.5, "PBEsol": 70.7}, "agreement": "The methods agree on the sign. They span 9.5, or 13% of their mean size.", "at_the_fault_r2SCAN": {"on_the_coarser_mesh_mJ_per_m2": 78.2, "expansion_along_the_normal_ang": 0.035, "bonds_across_a_plane": {"Ge–Ge": {"count": 36.0, "mean_ang": 2.46}}}, "before_the_slip_r2SCAN": {"a_ang": 5.677, "a_over_the_host's": 1.0, "bonds_in_the_cell": {"Ge–Ge": {"count": 288.0, "mean_ang": 2.458}}, "mean_bader_charges_e": {"Ge": 0.0}, "cell_ang": [[12.042, -6.952, 0.0], [0.0, 13.905, 0.0], [0.0, 0.0, 19.665]], "atoms_ang": ["Ge 2.007 1.159 0.409", "Ge 4.014 4.635 0.409", "Ge 6.021 1.159 0.409", "Ge 8.028 4.635 0.409", "Ge 10.035 1.159 0.409", "Ge 0.000 11.587 0.409", "Ge 2.007 8.111 0.409", "Ge 4.014 -2.318 0.409", "Ge 6.021 8.111 0.409", "Ge 8.028 -2.318 0.409", "Ge 10.035 -5.794 0.409", "Ge 0.000 4.635 0.409", "Ge 2.007 1.159 2.868", "Ge 4.014 4.635 2.868", "Ge 6.021 1.159 2.868", "Ge 8.028 4.635 2.868", "Ge 10.035 1.159 2.868", "Ge 0.000 11.588 2.868", "Ge 2.007 8.111 2.868", "Ge 4.014 -2.317 2.868", "Ge 6.021 8.111 2.868", "Ge 8.028 -2.317 2.868", "Ge 10.035 -5.794 2.868", "Ge 0.000 4.635 2.868", "Ge 4.014 2.317 3.687", "Ge 6.021 5.794 3.687", "Ge 8.028 2.317 3.687", "Ge 10.035 5.794 3.687", "Ge 0.000 9.270 3.687", "Ge 2.007 -1.159 3.687", "Ge 4.014 9.270 3.687", "Ge 6.021 -1.159 3.687", "Ge 8.028 -4.635 3.687", "Ge 10.035 -1.159 3.687", "Ge 0.000 2.317 3.687", "Ge 2.007 5.794 3.687", "Ge 4.014 2.318 6.146", "Ge 6.021 5.794 6.146", "Ge 8.028 2.318 6.146", "Ge 10.035 5.794 6.146", "Ge 0.000 9.270 6.146", "Ge 2.007 -1.159 6.146", "Ge 4.014 9.270 6.146", "Ge 6.021 -1.159 6.146", "Ge 8.028 -4.635 6.146", "Ge 10.035 -1.159 6.146", "Ge 0.000 2.318 6.146", "Ge 2.007 5.794 6.146", "Ge 0.000 0.000 6.964", "Ge 2.007 3.476 6.964", "Ge 4.014 0.000 6.964", "Ge 6.021 3.476 6.964", "Ge 8.028 0.000 6.964", "Ge 10.035 3.476 6.964", "Ge 0.000 6.952 6.964", "Ge 2.007 10.428 6.964", "Ge 4.014 6.952 6.964", "Ge 6.021 -3.476 6.964", "Ge 8.028 6.952 6.964", "Ge 10.035 -3.476 6.964", "Ge 0.000 0.000 9.423", "Ge 2.007 3.476 9.423", "Ge 4.014 0.000 9.423", "Ge 6.021 3.476 9.423", "Ge 8.028 0.000 9.423", "Ge 10.035 3.476 9.423", "Ge 0.000 6.953 9.423", "Ge 2.007 10.429 9.423", "Ge 4.014 6.953 9.423", "Ge 6.021 -3.476 9.423", "Ge 8.028 6.953 9.423", "Ge 10.035 -3.476 9.423", "Ge 2.007 1.159 10.241", "Ge 4.014 4.635 10.241", "Ge 6.021 1.159 10.241", "Ge 8.028 4.635 10.241", "Ge 10.035 1.159 10.241", "Ge 0.000 11.587 10.241", "Ge 2.007 8.111 10.241", "Ge 4.014 -2.318 10.241", "Ge 6.021 8.111 10.241", "Ge 8.028 -2.318 10.241", "Ge 10.035 -5.794 10.241", "Ge 0.000 4.635 10.241", "Ge 2.007 1.159 12.701", "Ge 4.014 4.635 12.701", "Ge 6.021 1.159 12.701", "Ge 8.028 4.635 12.701", "Ge 10.035 1.159 12.701", "Ge 0.000 11.588 12.701", "Ge 2.007 8.111 12.701", "Ge 4.014 -2.317 12.701", "Ge 6.021 8.111 12.701", "Ge 8.028 -2.317 12.701", "Ge 10.035 -5.794 12.701", "Ge 0.000 4.635 12.701", "Ge 4.014 2.317 13.519", "Ge 6.021 5.794 13.519", "Ge 8.028 2.317 13.519", "Ge 10.035 5.794 13.519", "Ge 0.000 9.270 13.519", "Ge 2.007 -1.159 13.519", "Ge 4.014 9.270 13.519", "Ge 6.021 -1.159 13.519", "Ge 8.028 -4.635 13.519", "Ge 10.035 -1.159 13.519", "Ge 0.000 2.317 13.519", "Ge 2.007 5.794 13.519", "Ge 4.014 2.318 15.978", "Ge 6.021 5.794 15.978", "Ge 8.028 2.318 15.978", "Ge 10.035 5.794 15.978", "Ge 0.000 9.270 15.978", "Ge 2.007 -1.159 15.978", "Ge 4.014 9.270 15.978", "Ge 6.021 -1.159 15.978", "Ge 8.028 -4.635 15.978", "Ge 10.035 -1.159 15.978", "Ge 0.000 2.318 15.978", "Ge 2.007 5.794 15.978", "Ge 0.000 0.000 16.796", "Ge 2.007 3.476 16.796", "Ge 4.014 0.000 16.796", "Ge 6.021 3.476 16.796", "Ge 8.028 0.000 16.796", "Ge 10.035 3.476 16.796", "Ge 0.000 6.952 16.796", "Ge 2.007 10.428 16.796", "Ge 4.014 6.952 16.796", "Ge 6.021 -3.476 16.796", "Ge 8.028 6.952 16.796", "Ge 10.035 -3.476 16.796", "Ge 0.000 0.000 19.255", "Ge 2.007 3.476 19.255", "Ge 4.014 0.000 19.255", "Ge 6.021 3.476 19.255", "Ge 8.028 0.000 19.255", "Ge 10.035 3.476 19.255", "Ge 0.000 6.953 19.255", "Ge 2.007 10.429 19.255", "Ge 4.014 6.953 19.255", "Ge 6.021 -3.476 19.255", "Ge 8.028 6.953 19.255", "Ge 10.035 -3.476 19.255"]}, "run_times": ["r²SCAN relaxation of the perfect crystal, in the DFT code (2 atoms): 8 s on 8 vCPUs (AMD EPYC).", "r²SCAN relaxation and single point of the perfect alloy, in the DFT code (144 atoms): 345 s on 16 vCPUs (AMD EPYC).", "r²SCAN relaxation and single point of the alloy, slipped on one plane, in the DFT code (144 atoms): 297 s on 16 vCPUs (AMD EPYC).", "HSE06 single points on r²SCAN's structures, in the DFT code (144 atoms): 28 s on one H100.", "PBEsol search for the perfect crystal's volume, in the DFT code (2 atoms): 3 s on 8 vCPUs (AMD EPYC).", "PBEsol single points on r²SCAN's structures, in the DFT code, 2 runs (144 atoms): 92 to 102 s each on 16 vCPUs (AMD EPYC)."]}